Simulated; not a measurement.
{"formula": "Pt4AuIn", "space_group": "P2_1/m", "property": "Bader charges", "method": {"name": "r²SCAN, with Bader's analysis of the density", "program": "our DFT code", "known_error": "In our tests on over 100 crystals, our DFT code's and VASP's mean charges of an element differed by 0.01 e in the median, and by about 0.3 e at most, in perchlorates, where our DFT code's match a calculation with all the electrons."}, "notes": ["Sites are numbered by element in the order of the structure's list, and are given only where an element's atoms differ by 0.05 e or more.", "A Bader charge is not an oxidation state: in a salt it's usually smaller, and in an alloy it also counts how the atoms share the space.", "Our own script averages the atoms' charges, and gives any maximum of the density on a bond between two like atoms of a non-metal or metalloid to those atoms.", "Electrons between the atoms, as in an electride, count as an atom's unless the density has a maximum there.", "The values leave out spin–orbit coupling."], "values": {"mean_charges_e": {"Pt": -0.24, "Au": -0.15, "In": 1.12}, "charges_of_unlike_sites_e": {"Pt1": -0.21, "Pt2": -0.12, "Pt3": -0.32}, "mean_basin_volumes_Å3": {"Pt": 17.0, "Au": 16.7, "In": 13.0}}, "structure": {"cell": {"a": 4.867, "b": 5.711, "c": 7.027, "beta": 92.22}, "sites": [["Pt", "2a", 0, 0, 0], ["Pt", "2e", 0.4972, 0.25, 0.9995], ["Pt", "4f", 0.3256, 0.0006, 0.6725], ["Au", "2e", 0.8233, 0.25, 0.6635], ["In", "2e", 0.179, 0.25, 0.3342]], "relaxed_in": "r²SCAN", "starting_structure": "a calculated one from the Alexandria database"}, "ground_state": {"method": "r²SCAN", "program": "our DFT code", "energy_above_hull_meV_per_atom": 51, "magnetic_order": "none"}, "run_times": {"this_property": ["Our DFT code, r²SCAN single point with Bader charges (12 atoms, 480 k-points): 48 s on 16 vCPUs (Intel Xeon)."]}}